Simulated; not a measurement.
{"series": "Ions by the loss of Ph from MMePh, in the gas", "what_changes": "the central atom, M", "about": "These values are gathered from the members' own records, and the series may have further members that aren't given here. A pair of members is compared in the methods that have both. The methods disagree on it if two put it in opposite orders, each by more than any stated margin, and it's otherwise too close to tell if one is within that margin. Signs are counted likewise. A percentage is null where the mean size is within the margin. Agreement between methods doesn't show that they're right.", "quantities": [{"quantity": "the threshold at 0 K of dissociative attachment, with the electron on what is lost, in eV", "methods_and_checks": ["A threshold is the least energy that an electron has to bring for the parts at rest, with no barrier or resonance calculated, and a negative one means that the step gives out energy. Single points in PySCF, in a triple-zeta basis with diffuse functions (quadruple zeta for CCSD(T)), on ωB97X-D3(BJ) structures, with a shared spin–orbit shift and, unless the value is vertical, zero-point energy. A member may never have been made. Each ion has the lowest form that any start reached. Other isomers weren't searched for, and may lie lower. Thresholds of attachment aren't checked against measurements."], "members": [{"member": "e⁻ + ZnMePh → ZnMe + Ph⁻", "ωB97M-V": 2.44, "PBE0-D3(BJ)": 2.48, "r²SCAN-D4": 2.44, "B2GP-PLYP-D3(BJ)": 2.52, "CCSD(T)": 2.64}, {"member": "e⁻ + AlMePh → AlMe + Ph⁻", "ωB97M-V": 1.08, "PBE0-D3(BJ)": 1.48, "r²SCAN-D4": 1.56, "B2GP-PLYP-D3(BJ)": 1.36, "CCSD(T)": 1.2}, {"member": "e⁻ + GaMePh → GaMe + Ph⁻", "ωB97M-V": 0.7, "PBE0-D3(BJ)": 0.96, "r²SCAN-D4": 1.0, "B2GP-PLYP-D3(BJ)": 0.91, "CCSD(T)": 0.77}, {"member": "e⁻ + InMePh → InMe + Ph⁻", "ωB97M-V": 0.43, "PBE0-D3(BJ)": 0.61, "r²SCAN-D4": 0.63, "B2GP-PLYP-D3(BJ)": 0.52, "CCSD(T)": 0.42}, {"member": "e⁻ + SeMePh → SeMe + Ph⁻", "ωB97M-V": 1.99, "PBE0-D3(BJ)": 2.2, "r²SCAN-D4": 2.13, "B2GP-PLYP-D3(BJ)": 2.12, "CCSD(T)": 2.06}, {"member": "e⁻ + TeMePh → TeMe + Ph⁻", "ωB97M-V": 1.51, "PBE0-D3(BJ)": 1.73, "r²SCAN-D4": 1.64, "B2GP-PLYP-D3(BJ)": 1.67, "CCSD(T)": 1.58}], "agreement": {"margin": 0.05, "all methods": {"on_each_member's_sign": {"agree": 6, "disagree": 0}, "on_each_pair's_order": {"agree": 15, "disagree": 0}}, "PBE0-D3(BJ) against ωB97M-V": {"on_each_member's_sign": {"agree": 6, "disagree": 0}, "on_each_pair's_order": {"agree": 15, "disagree": 0}, "mean_difference": 0.218, "mean_absolute_difference_as_percent_of_the_mean_size": 16.1, "mean_absolute_difference_in_changes_between_members_as_percent_of_their_mean_size": 14.3}, "r²SCAN-D4 against ωB97M-V": {"on_each_member's_sign": {"agree": 6, "disagree": 0}, "on_each_pair's_order": {"agree": 15, "disagree": 0}, "mean_difference": 0.208, "mean_absolute_difference_as_percent_of_the_mean_size": 15.3, "mean_absolute_difference_in_changes_between_members_as_percent_of_their_mean_size": 20.7}, "B2GP-PLYP-D3(BJ) against ωB97M-V": {"on_each_member's_sign": {"agree": 6, "disagree": 0}, "on_each_pair's_order": {"agree": 15, "disagree": 0}, "mean_difference": 0.158, "mean_absolute_difference_as_percent_of_the_mean_size": 11.7, "mean_absolute_difference_in_changes_between_members_as_percent_of_their_mean_size": 9.7}, "CCSD(T) against ωB97M-V": {"on_each_member's_sign": {"agree": 6, "disagree": 0}, "on_each_pair's_order": {"agree": 15, "disagree": 0}, "mean_difference": 0.0867, "mean_absolute_difference_as_percent_of_the_mean_size": 6.6, "mean_absolute_difference_in_changes_between_members_as_percent_of_their_mean_size": 8.4}}}, {"quantity": "the threshold at 0 K of dissociative ionisation, in eV", "methods_and_checks": ["A threshold is the least energy that an electron has to bring for the parts at rest, with no barrier or resonance calculated, and a negative one means that the step gives out energy. Single points in PySCF, in a triple-zeta basis with diffuse functions (quadruple zeta for CCSD(T)), on ωB97X-D3(BJ) structures, with a shared spin–orbit shift and, unless the value is vertical, zero-point energy. A member may never have been made. Each ion has the lowest form that any start reached. Other isomers weren't searched for, and may lie lower. The check that follows covers only the members that are marked as within it. On 16 measured thresholds of dissociative ionisation (of halomethanes, three hydrides and three carbonyls), ωB97M-V is off by a mean of 0.25 eV (2.1%), which passes the limit of 3% that was set beforehand, as do its trends."], "members": [{"member": "e⁻ + ZnMePh → ZnMe⁺ + Ph + 2 e⁻", "ωB97M-V": 10.82, "PBE0-D3(BJ)": 10.7, "r²SCAN-D4": 10.74, "B2GP-PLYP-D3(BJ)": 10.82, "CCSD(T)": 11.0}, {"member": "e⁻ + AlMePh → AlMe⁺ + Ph + 2 e⁻", "ωB97M-V": 9.94, "PBE0-D3(BJ)": 10.04, "r²SCAN-D4": 9.97, "B2GP-PLYP-D3(BJ)": 10.09, "CCSD(T)": 10.17}, {"member": "e⁻ + GaMePh → GaMe⁺ + Ph + 2 e⁻", "ωB97M-V": 9.63, "PBE0-D3(BJ)": 9.6, "r²SCAN-D4": 9.58, "B2GP-PLYP-D3(BJ)": 9.73, "CCSD(T)": 9.77}, {"member": "e⁻ + InMePh → InMe⁺ + Ph + 2 e⁻", "ωB97M-V": 8.96, "PBE0-D3(BJ)": 8.82, "r²SCAN-D4": 8.74, "B2GP-PLYP-D3(BJ)": 8.9, "CCSD(T)": 8.96}, {"member": "e⁻ + SeMePh → SeMe⁺ + Ph + 2 e⁻", "ωB97M-V": 11.96, "PBE0-D3(BJ)": 11.92, "r²SCAN-D4": 11.79, "B2GP-PLYP-D3(BJ)": 11.99, "CCSD(T)": 12.04}, {"member": "e⁻ + TeMePh → TeMe⁺ + Ph + 2 e⁻", "ωB97M-V": 11.01, "PBE0-D3(BJ)": 10.97, "r²SCAN-D4": 10.8, "B2GP-PLYP-D3(BJ)": 11.03, "CCSD(T)": 11.03}], "agreement": {"margin": 0.05, "all methods": {"on_each_member's_sign": {"agree": 6, "disagree": 0}, "on_each_pair's_order": {"agree": 14, "disagree": 0, "too_close_to_tell": 1}}, "PBE0-D3(BJ) against ωB97M-V": {"on_each_member's_sign": {"agree": 6, "disagree": 0}, "on_each_pair's_order": {"agree": 15, "disagree": 0}, "mean_difference": -0.045, "mean_absolute_difference_as_percent_of_the_mean_size": 0.8, "mean_absolute_difference_in_changes_between_members_as_percent_of_their_mean_size": 7.3}, "r²SCAN-D4 against ωB97M-V": {"on_each_member's_sign": {"agree": 6, "disagree": 0}, "on_each_pair's_order": {"agree": 15, "disagree": 0}, "mean_difference": -0.117, "mean_absolute_difference_as_percent_of_the_mean_size": 1.2, "mean_absolute_difference_in_changes_between_members_as_percent_of_their_mean_size": 9.1}, "B2GP-PLYP-D3(BJ) against ωB97M-V": {"on_each_member's_sign": {"agree": 6, "disagree": 0}, "on_each_pair's_order": {"agree": 15, "disagree": 0}, "mean_difference": 0.04, "mean_absolute_difference_as_percent_of_the_mean_size": 0.6, "mean_absolute_difference_in_changes_between_members_as_percent_of_their_mean_size": 6.8}, "CCSD(T) against ωB97M-V": {"on_each_member's_sign": {"agree": 6, "disagree": 0}, "on_each_pair's_order": {"agree": 14, "disagree": 0, "too_close_to_tell": 1}, "mean_difference": 0.108, "mean_absolute_difference_as_percent_of_the_mean_size": 1.0, "mean_absolute_difference_in_changes_between_members_as_percent_of_their_mean_size": 8.4}}}, {"quantity": "the threshold at 0 K of dissociative attachment, with the electron on what remains, in eV", "methods_and_checks": ["A threshold is the least energy that an electron has to bring for the parts at rest, with no barrier or resonance calculated, and a negative one means that the step gives out energy. Single points in PySCF, in a triple-zeta basis with diffuse functions (quadruple zeta for CCSD(T)), on ωB97X-D3(BJ) structures, with a shared spin–orbit shift and, unless the value is vertical, zero-point energy. A member may never have been made. Each ion has the lowest form that any start reached. Other isomers weren't searched for, and may lie lower. Thresholds of attachment aren't checked against measurements."], "members": [{"member": "e⁻ + ZnMePh → ZnMe⁻ + Ph", "ωB97M-V": 2.76, "PBE0-D3(BJ)": 2.65, "r²SCAN-D4": 2.57, "B2GP-PLYP-D3(BJ)": 2.82, "CCSD(T)": 2.91}, {"member": "e⁻ + InMePh → InMe⁻ + Ph", "ωB97M-V": 1.45, "PBE0-D3(BJ)": 1.31, "r²SCAN-D4": 1.18, "B2GP-PLYP-D3(BJ)": 1.47, "CCSD(T)": 1.39}, {"member": "e⁻ + SeMePh → SeMe⁻ + Ph", "ωB97M-V": 1.45, "PBE0-D3(BJ)": 1.48, "r²SCAN-D4": 1.32, "B2GP-PLYP-D3(BJ)": 1.53, "CCSD(T)": 1.46}, {"member": "e⁻ + TeMePh → TeMe⁻ + Ph", "ωB97M-V": 1.02, "PBE0-D3(BJ)": 1.04, "r²SCAN-D4": 0.88, "B2GP-PLYP-D3(BJ)": 1.14, "CCSD(T)": 1.03}], "agreement": {"margin": 0.05, "all methods": {"on_each_member's_sign": {"agree": 4, "disagree": 0}, "on_each_pair's_order": {"agree": 5, "disagree": 0, "too_close_to_tell": 1}}, "PBE0-D3(BJ) against ωB97M-V": {"on_each_member's_sign": {"agree": 4, "disagree": 0}, "on_each_pair's_order": {"agree": 5, "disagree": 0, "too_close_to_tell": 1}, "mean_difference": -0.05, "mean_absolute_difference_as_percent_of_the_mean_size": 4.5, "mean_absolute_difference_in_changes_between_members_as_percent_of_their_mean_size": 12.3}, "r²SCAN-D4 against ωB97M-V": {"on_each_member's_sign": {"agree": 4, "disagree": 0}, "on_each_pair's_order": {"agree": 5, "disagree": 0, "too_close_to_tell": 1}, "mean_difference": -0.182, "mean_absolute_difference_as_percent_of_the_mean_size": 10.9, "mean_absolute_difference_in_changes_between_members_as_percent_of_their_mean_size": 9.0}, "B2GP-PLYP-D3(BJ) against ωB97M-V": {"on_each_member's_sign": {"agree": 4, "disagree": 0}, "on_each_pair's_order": {"agree": 5, "disagree": 0, "too_close_to_tell": 1}, "mean_difference": 0.07, "mean_absolute_difference_as_percent_of_the_mean_size": 4.2, "mean_absolute_difference_in_changes_between_members_as_percent_of_their_mean_size": 6.1}, "CCSD(T) against ωB97M-V": {"on_each_member's_sign": {"agree": 4, "disagree": 0}, "on_each_pair's_order": {"agree": 5, "disagree": 0, "too_close_to_tell": 1}, "mean_difference": 0.0275, "mean_absolute_difference_as_percent_of_the_mean_size": 3.4, "mean_absolute_difference_in_changes_between_members_as_percent_of_their_mean_size": 12.1}}}]}